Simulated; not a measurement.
{"formula": "HfAl4C4", "space_group": "P-3m1", "property": "electron–phonon coupling and superconductivity", "method": {"name": "Harmonic phonons and their coupling to the electrons by linear response in r²SCAN, without spin–orbit coupling, and then the isotropic Eliashberg equations, with an assumed μ* of 0.13, the conventional value (arXiv:cond-mat/9604124), which we take at the phonons' root mean square energy", "program": "dft", "known_error": "In our tests on 39 superconductors it gave 0.3 to 5.5 times the measured transition temperature, and typically 1.3 times, on 20 its λ was typically 1.5 times the value inferred from experiment, and a few metals that hardly superconduct, or don't, got transitions of up to 12 K."}, "notes": ["The mesh of phonons stands for a supercell 13 Å wide. The electrons' smearing of 0.4 eV, with which the phonons were calculated, can hide a weak charge-density wave. For the sums over the Fermi surface, the phonons and their coupling were interpolated onto a much denser mesh.", "The anisotropic transition temperature is from equations that let the gap vary over the Fermi surface, and follow the density of states away from the Fermi level.", "A transition temperature of zero means that none was found down to 0.1 K."], "caution": "Some of these results are doubtful; see the notes after them.", "values": {"electron_phonon_coupling_lambda": 0.26, "lambda_by_the_element_that_moves": {"Hf": 0.09, "Al": 0.07, "C": 0.1}, "three_lowest_branches_share_of_lambda_percent": 23, "most_strongly_coupled_share_of_the_zone_that_gives_half_of_lambda_percent": 20, "superconducting_temperature_K": 0.0, "superconducting_temperature_at_other_mu_star_K": {"0.10": 0, "0.16": 0}, "superconducting_temperature_anisotropic_K": 0.1, "sommerfeld_coefficient_with_phonon_enhancement_mJ_per_K2_per_mol_of_formula_units": 2.3, "states_of_both_spins_at_fermi_level_per_eV_per_atom": 0.09, "plasma_energy_eV": 1.7, "root_mean_square_fermi_speed_1e6_m_per_s": 0.39, "coupling_weighted_logarithmic_mean_phonon_energy_meV": 33, "coupling_weighted_root_mean_square_phonon_energy_meV": 47, "lambda_times_mean_square_phonon_energy_meV2": 580, "phonon_energy_below_which_half_of_lambda_lies_meV": 43, "highest_phonon_energy_meV": 110}, "structure": {"cell": {"a": 3.326, "c": 21.924}, "sites": [["Hf", "2d", "1/3", "2/3", 0.0608], ["Al", "2c", 0, 0, 0.165], ["Al", "2c", 0, 0, 0.3514], ["Al", "2d", "1/3", "2/3", 0.5454], ["Al", "2d", "1/3", "2/3", 0.7322], ["C", "1a", 0, 0, 0], ["C", "1b", 0, 0, 0.5], ["C", "2c", 0, 0, 0.2531], ["C", "2d", "1/3", "2/3", 0.6328], ["C", "2d", "1/3", "2/3", 0.8768]], "relaxed_in": "r²SCAN", "starting_structure": "a calculated one from the Materials Cloud three-dimensional crystals database, as copied in the data set Massive Atomic Diversity"}, "ground_state": {"method": "r²SCAN", "program": "dft", "energy_above_hull_meV_per_atom": 12, "magnetic_order": "none"}, "notes_on_the_results": {"notes": ["The density of states is averaged over much less than 0.1 eV, and a mean over that range differs from it.", "With an eighth of the points on the mesh for the Fermi surface, λ comes out 2% higher. The full mesh's density of states is within 3% of the converged one. The phonons' own mesh wasn't refined. At q = (0, 0, 0.5) and q = (0.5, 0, 0.5) in the reciprocal axes of the cell that is given, where a distortion would double the primitive cell, the phonons are merely interpolated, so an instability there could be missed.", "A run warned that the anisotropic equations gave gaps of both signs. An assumed μ* can then stand for too little repulsion, so their transition temperature may be too high."]}, "run_times": {"this_property": ["r²SCAN single point (18 atoms, 98 k-points): 12 s on 4 vCPUs (Intel Xeon).", "r²SCAN single point (18 atoms, 450 k-points): 10 s on 16 vCPUs (Intel Xeon).", "r²SCAN relaxation (18 atoms, 225 k-points, 4 steps): 12 s on 16 vCPUs (AMD EPYC).", "r²SCAN DFPT electron–phonon coupling with its ground state, Boltzmann resistivity and Eliashberg equations (18 atoms, 128 k-points, 16-point q-mesh, 3,456-point fine k- and q-mesh): 56 min on 60 vCPUs (Intel Xeon).", "Together these used 57 vCPU-hours."]}}